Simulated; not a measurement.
{"title": "Br₂ breaking its Br–Br bond, on bare monoclinic HfO₂(001)", "sort": "an etchant's dissociation", "process": "chemical etching, by neutral molecules or atoms in a vacuum, with no ions, light or solvent", "equation": "the surface + Br₂(g) → Br (on 1 Hf and 1 O) + Br (on 2 Hf), with the surface's Hf88–O91 formed, and Hf86–O91 parted", "notation": "A star marks an atom that is bound to the rest of the solid, a dot a dangling bond, and (g) one molecule or atom in the gas.", "surface": "bare monoclinic HfO₂(001).", "molecules": ["Br₂, bromine"], "series": [{"series": "A molecule breaks one of its bonds on a bare surface (the surface: bare monoclinic HfO₂(001))", "what_changes": "the etchant", "here": "Br₂"}, {"series": "A molecule breaks one of its bonds on a bare surface (the etchant: Br₂)", "what_changes": "the surface and its site", "here": "bare monoclinic HfO₂(001)"}], "method": {"slab": "The slab was cut from the bulk crystal, with 4 trilayers, of which the lowest is held. Its back is bare and relaxed. For this record DFT relaxed all but the 24 held atoms of the slab's 96 (Hf₃₂O₆₄), in a periodic cell of 10.18 by 10.37 Å at 90° (1.06 nm²) that is 25 Å high.", "dft": "Plane-wave PAW DFT, with a cutoff of 540 eV (around which the plane waves fade out), the Γ point alone, Gaussian smearing of 0.01 eV and a dipole correction. Each gas is one molecule in a box, at the same cutoff. Structures were converged on r²SCAN+rVV10's own forces, to 0.03 eV/Å unless a doubt says otherwise, by our optimiser, in which a learned potential only chooses the next point. Each energy is then a single point with a search for lower electronic states, magnetic ones included. The values in HSE06-D3(BJ), rev-vdW-DF2, RPBE and ωB97M-V are such single points on r²SCAN+rVV10's structures, and not those methods' own minima or saddles. RPBE has no dispersion term, so can put a state that dispersion binds, as it does a large adsorbed molecule, far too high.", "search": "Paths were searched with the potential PET-MAD (PET-MAD-S 1.6, learned from r²SCAN without spin), with D3(BJ) added. From 9 choices of reacting atoms it relaxed 112 poses with the bonds half made, tried to climb from 18 of them to saddles, and drove the bonds from 10 other starts, and found 4 paths, repeats included. 3 of the lowest paths were then tried in DFT. The record gives one that runs downhill from the gas if there is one, and otherwise the lowest, preferring those without side reactions. Each saddle has a negative curvature in DFT, and was followed down on both sides. A lower path, or another reaction altogether, may exist. Any barrier between the gas and the path's start wasn't searched for in DFT. Beside those counts, a second search from 40 new starts, with another learned potential, offered DFT two further paths. The path that is given came from it. The lowest product was sought from poses of the whole gas, and then by 663 relaxations in another learned potential, with the fragments set down at random sites or as in like cases' products. DFT relaxed 5 of the forms that those searches gave. The times that are listed leave out those searches' runs on the potentials.", "zero_point_terms": "They are harmonic, from the vibrations of 10 atoms at and around the reacting bonds, with all the others held.", "warnings": "The optimiser's points go through the program's interface for dynamics, which can warn of a trajectory's energy whenever the search jumps to an unrelated structure. A real change of electronic state at a given structure shows against its single point, and is then listed as a doubt."}, "known_errors": ["This sort of step hasn't been checked against measurements. Where 17 saddles from the same search were set against experiments, mostly for small molecules on silicon and metals, r²SCAN+rVV10's energy from the gas was off by 0.38 eV on average (70% of their mean size), and too low in 16.", "In a random 44 steps with a whole barrier, a harder search from another seed moved that by a mean 0.04 eV (3%), and lowered no highest saddle by over 0.05 eV, but in two it found only a barrier 0.3 or 0.5 eV (5 or 48%) higher. Of eight with a partial or stray path, it lowered one by 1.05 eV (75% of those barriers' mean). Of 11 with no barrier, it gave a saddle in one. ", "Energies are electronic ones, extrapolated to no smearing, with no zero-point, thermal or entropy terms and no spin–orbit coupling. They hold for this slab and coverage, and the slab's size wasn't varied for this case.", "The usual search tries only some starts, at nearby pairs of sites, so for a dissociation it can miss a much easier route, such as an attack from another side or by a farther atom."], "doubts": ["Some of these results are doubtful; see the notes after them."], "reacting_bonds": {"mechanism_searched": "One Br–Br bond parts. The halves were drawn towards open atoms of the surface, but are free to end anywhere, or to part further.", "site_and_mechanism": "with Br drawn to Hf and Br to O", "bonds_to_break": ["Br97–Br98"], "pairs_that_the_search_drew_together": ["Hf81–Br97", "O93–Br98"]}, "outcome": "One saddle was found on the path. The lowest product found is Br (on 1 Hf and 1 O) + Br (on 1 Hf).", "values": [{"quantity": "barrier, for a later part of the step", "definition": "The energy of the saddle less that of the path's start.", "eV": {"r²SCAN+rVV10": 0.53, "HSE06-D3(BJ)": 0.37, "rev-vdW-DF2": 0.59, "RPBE": 0.38, "ωB97M-V": 0.1}, "agreement": "The slab's 4 methods with dispersion span 0.49 eV, or 92% of r²SCAN+rVV10's value.", "zero_point_term_to_add_eV": {"r²SCAN+rVV10": -0.02}}, {"quantity": "saddle's energy from the gas, for a later part of the step", "definition": "The energy of the saddle less that of the reactants apart. It's negative where the saddle lies below the gas's level.", "eV": {"r²SCAN+rVV10": -1.12, "HSE06-D3(BJ)": -1.24, "rev-vdW-DF2": -0.75, "RPBE": 0.04, "ωB97M-V": -1.07}, "agreement": "The slab's 4 methods with dispersion agree on the sign, and span 0.49 eV, or 44% of r²SCAN+rVV10's value. RPBE, without dispersion, has the opposite sign to r²SCAN+rVV10.", "zero_point_term_to_add_eV": {"r²SCAN+rVV10": 0.01}}, {"quantity": "reverse barrier, for a part of the step", "definition": "The energy of the saddle less that of the path's end.", "eV": {"r²SCAN+rVV10": 0.49, "HSE06-D3(BJ)": 0.47, "rev-vdW-DF2": 0.39, "RPBE": 0.2, "ωB97M-V": 0.47}, "agreement": "The slab's 4 methods with dispersion span 0.10 eV, or 20% of r²SCAN+rVV10's value.", "zero_point_term_to_add_eV": {"r²SCAN+rVV10": -0.01}}, {"quantity": "adsorption energy, as an adduct", "definition": "The energy of the path's start less that of the reactants apart. It's negative where the gas binds, and includes the adduct's new bond (O93–Br98 at 2.12 Å). Only places near the reacting sites were searched.", "eV": {"r²SCAN+rVV10": -1.65, "HSE06-D3(BJ)": -1.61, "rev-vdW-DF2": -1.35, "RPBE": -0.34, "ωB97M-V": -1.16}, "agreement": "The slab's 4 methods with dispersion agree on the sign, and span 0.49 eV, or 30% of r²SCAN+rVV10's value. RPBE, without dispersion, has the same sign as r²SCAN+rVV10.", "zero_point_term_to_add_eV": {"r²SCAN+rVV10": 0.02}}, {"quantity": "adsorption energy with no adduct", "definition": "The energy of the adsorbed complex less that of the reactants apart. That is the lowest state found in which the gas has formed no such bond. This case's series take this value.", "eV": {"r²SCAN+rVV10": -0.93}}, {"quantity": "reaction energy", "definition": "The energy of the path's end less that of the reactants apart. It's negative where the step releases energy. The product is the minimum in which this path ends, and may not be the lowest.", "eV": {"r²SCAN+rVV10": -1.61, "HSE06-D3(BJ)": -1.71, "rev-vdW-DF2": -1.15, "RPBE": -0.16, "ωB97M-V": -1.54}, "agreement": "The slab's 4 methods with dispersion agree on the sign, and span 0.56 eV, or 35% of r²SCAN+rVV10's value. RPBE, without dispersion, has the same sign as r²SCAN+rVV10.", "zero_point_term_to_add_eV": {"r²SCAN+rVV10": 0.02}}, {"quantity": "reaction energy to the lowest product found", "definition": "The energy of the same bond's splitting, to the lowest product of a separate search over sites and conformers, which a learned potential proposed and DFT relaxed. No path to that product was calculated. This case's series take this value. In it Br97 is bonded to Hf88; Br98 is bonded to O94 and Hf82. The lowest product also has Hf86–O89 formed, and Hf88–O89 parted, which its energy includes.", "eV": {"r²SCAN+rVV10": -2.01, "HSE06-D3(BJ)": -2.12, "rev-vdW-DF2": -1.54, "RPBE": -0.59, "ωB97M-V": -1.97}, "agreement": "The slab's 4 methods with dispersion agree on the sign, and span 0.58 eV, or 29% of r²SCAN+rVV10's value. RPBE, without dispersion, has the same sign as r²SCAN+rVV10."}], "states": {"about": "All of these are r²SCAN+rVV10's, unless a key names another method. An atom's number is its place in the cell, and a bonded neighbour is any atom within about 1.3 times the sum of the covalent radii, which at a saddle can be a mere contact. Energies count from the surface before the step, with any arriving gas far away. An imaginary wavenumber is from DFT's curvature along a direction that the optimiser's model gave, so its size is a lower limit. A slab's gap and edges are those of the whole thin slab at its k-points, surface states and underside included, so they aren't the material's own. Where a molecule has no bound empty level, its LUMO is a state of its box. The dipole is the whole cell's, and is positive where its positive end is on top.", "in_order": [{"state": "the surface before the step", "is": "a minimum", "bonded_neighbours_Å": {"Hf81": "O89 1.99, O79 2.01, O93 2.05, O73 2.11, O65 2.19, O69 2.52", "O93": "Hf85 1.98, Hf81 2.05"}, "bader_charges_e": {"Hf81": 2.67, "O93": -1.3}, "gap_eV": {"r²SCAN+rVV10": 4.24, "HSE06-D3(BJ)": 5.33}, "band_edges_from_the_vacuum_eV": {"r²SCAN+rVV10": {"highest_filled": -7.39, "lowest_empty": -3.15}, "HSE06-D3(BJ)": {"highest_filled": -8.09, "lowest_empty": -2.75}}, "dipole_e_Å": 0.0}, {"state": "the arriving gas", "is": "a molecule of Br₂", "lengths_Å": {"Br97–Br98": 2.29}, "bonded_neighbours_Å": {"Br97": "Br98 2.29", "Br98": "Br97 2.29"}, "bader_charges_e": {"Br97": 0.0, "Br98": 0.0}, "homo_lumo_gap_eV": {"r²SCAN+rVV10": 2.65, "HSE06-D3(BJ)": 3.71}}, {"state": "the adsorbed complex", "is": "a minimum off the path, the lowest that was found with the gas whole, which may lie at another site", "energy_eV": -0.93, "lengths_Å": {"Br97–Br98": 2.37, "Br98–Hf85": 2.76, "Br98–O92": 2.38}, "other_bonds_since_the_reactants": "Hf85–Br98 formed"}, {"state": "the path's start", "is": "a minimum", "energy_eV": -1.65, "lengths_Å": {"Br97–Br98": 2.54, "Hf81–Br97": 5.11, "O93–Br98": 2.12}, "bonded_neighbours_Å": {"Hf81": "O89 1.93, O79 1.99, O65 2.09, O73 2.12, O93 2.20, O69 2.58, Br98 3.16", "O93": "Hf85 2.09, Hf81 2.20, Br98 2.12", "Br97": "Br98 2.54, Hf86 2.77", "Br98": "O93 2.12, Br97 2.54, Hf86 2.96, Hf81 3.16"}, "bader_charges_e": {"Hf81": 2.65, "O93": -1.14, "Br97": -0.29, "Br98": 0.08, "sum over the atoms from the gas": -0.2}, "gap_eV": {"r²SCAN+rVV10": 2.59, "HSE06-D3(BJ)": 3.68}, "dipole_e_Å": 0.03, "other_bonds_since_the_reactants": "Hf81–Br98, Hf86–Br97, Hf86–Br98 and Hf88–O91 formed, and Hf86–O91 parted"}, {"state": "the saddle", "is": "a saddle", "energy_eV": -1.12, "lengths_Å": {"Br97–Br98": 3.44, "Hf81–Br97": 4.8, "O93–Br98": 1.85}, "imaginary_wavenumber_per_cm": 57, "bonded_neighbours_Å": {"Hf81": "O89 1.92, O79 2.00, O73 2.06, O65 2.06, O93 2.31, O69 2.59, Br98 3.24", "O93": "Br98 1.85, Hf85 2.13, Hf81 2.31", "Br97": "Hf86 2.52", "Br98": "O93 1.85, Hf81 3.24"}, "bader_charges_e": {"Hf81": 2.65, "O93": -1.03, "Br97": -0.62, "Br98": 0.29, "sum over the atoms from the gas": -0.32}, "gap_eV": {"r²SCAN+rVV10": 2.35, "HSE06-D3(BJ)": 3.42}, "dipole_e_Å": -0.16, "other_bonds_since_the_reactants": "Hf86–Br97 and Hf88–O91 formed, and Hf86–O91 parted"}, {"state": "the path's end", "is": "a minimum", "energy_eV": -1.61, "lengths_Å": {"Br97–Br98": 3.53, "Hf81–Br97": 3.13, "O93–Br98": 1.84}, "bonded_neighbours_Å": {"Hf81": "O89 1.92, O79 2.01, O65 2.09, O73 2.12, O93 2.36, O69 2.56, Br97 3.13", "O93": "Br98 1.84, Hf85 2.09, Hf81 2.36", "Br97": "Hf86 2.60, Hf81 3.13", "Br98": "O93 1.84, Hf85 2.97"}, "bader_charges_e": {"Hf81": 2.65, "O93": -1.01, "Br97": -0.66, "Br98": 0.3, "sum over the atoms from the gas": -0.36}, "gap_eV": {"r²SCAN+rVV10": 2.77, "HSE06-D3(BJ)": 4.04}, "dipole_e_Å": 0.03, "other_bonds_since_the_reactants": "Hf85–Br98, Hf86–Br97 and Hf88–O91 formed, and Hf86–O91 parted"}]}, "structures": {"about": "Positions in Å of the reacting groups and the atoms that hold them, with the vacuum along +z. The minima and saddles are r²SCAN+rVV10's. The slab is periodic in its plane, so two bonded atoms may be printed a cell apart.", "the path's start": "O65 0.91 3.55 12.85; O69 2.92 1.27 13.37; O73 3.13 4.03 13.95; O79 0.20 1.55 14.21; Hf81 1.51 2.93 14.76; Hf85 4.00 0.27 15.03; Hf86 3.67 5.65 15.15; O89 0.34 4.23 15.57; O93 2.79 1.66 16.01; Br97 4.93 5.45 17.61; Br98 3.77 3.30 16.93", "the saddle": "O65 0.97 3.56 12.90; O69 2.95 1.24 13.38; O73 3.24 3.93 14.22; O79 0.21 1.53 14.19; Hf81 1.54 2.91 14.77; Hf85 4.12 0.11 14.96; Hf86 3.73 5.66 15.23; O89 0.40 4.21 15.61; O93 2.63 1.25 15.95; Br97 4.89 5.12 17.41; Br98 3.15 2.15 17.48", "the path's end": "O65 0.90 3.56 12.88; O69 2.91 1.27 13.39; O73 3.13 4.03 13.86; O79 0.18 1.58 14.25; Hf81 1.55 2.95 14.77; Hf85 4.13 0.10 14.98; Hf86 3.62 5.68 15.07; O89 0.35 4.23 15.56; O93 2.54 1.12 15.88; Br97 3.59 3.88 16.95; Br98 2.80 0.51 17.60"}, "notes_on_the_results": {"doubts": ["By the path's start O91 has already moved by over 1 Å, with Hf88–O91 formed, and Hf86–O91 parted. No saddle was located for that, and one may lie higher."]}, "run_times": ["search for the step's paths with the learned potential PET-MAD and D3(BJ) (98 atoms): 3,660 s on 16 vCPUs (AMD EPYC).", "starts for a second search with the learned potential PET-MAD and D3(BJ) (98 atoms): 443 s on 8 vCPUs (AMD EPYC).", "searches for saddles and their ends with a learned potential, and not DFT (98 atoms): 61 s on one shared H100.", "single points on a second search's paths with the learned potential PET-MAD and D3(BJ) (98 atoms): 135 s on 4 vCPUs (AMD EPYC).", "r²SCAN+rVV10 relaxation, with the learned potential PET-MAD choosing the steps, 9 runs (96 to 98 atoms): 35 to 92 s each on 16 vCPUs (AMD EPYC, AMD EPYC 9755, Intel Xeon).", "r²SCAN+rVV10 single point, with a search for lower electronic states, 12 runs (96 to 98 atoms): 64 to 218 s each on 16 vCPUs (AMD EPYC, AMD EPYC 9755, Intel Xeon, Intel Xeon 6975P-C).", "r²SCAN+rVV10 relaxation of a molecule in the DFT code, with the learned potential PET-MAD choosing the steps (2 atoms): 21 s on 8 vCPUs (AMD EPYC).", "r²SCAN+rVV10 single point of a molecule in the DFT code, with a search for lower electronic states (2 atoms): 22 s on 8 vCPUs (AMD EPYC).", "r²SCAN+rVV10 search for saddles and their ends in the DFT code, with the learned potential PET-MAD choosing the steps (98 atoms): 679 s on 16 vCPUs (AMD EPYC).", "rev-vdW-DF2 single point, with a search for lower electronic states, 2 runs (96 to 98 atoms): 54 to 67 s each on 16 vCPUs (AMD EPYC, AMD EPYC 9755).", "RPBE single point, with a search for lower electronic states, 2 runs (96 to 98 atoms): 59 to 67 s each on 16 vCPUs (AMD EPYC 9755, Intel Xeon).", "HSE06-D3(BJ) single point, with a search for lower electronic states (98 atoms): 16 s on one H100.", "ωB97M-V single point, with a search for lower electronic states (98 atoms): 42 s on one H100.", "rev-vdW-DF2 single point of a molecule in the DFT code, with a search for lower electronic states (2 atoms): 17 s on 8 vCPUs (AMD EPYC).", "RPBE single point of a molecule in the DFT code, with a search for lower electronic states (2 atoms): 7 s on 8 vCPUs (AMD EPYC).", "HSE06-D3(BJ) single point of a molecule in the DFT code, with a search for lower electronic states (2 atoms): 16 s on 8 vCPUs (AMD EPYC).", "ωB97M-V single point of a molecule in the DFT code, with a search for lower electronic states (2 atoms): 29 s on 8 vCPUs (AMD EPYC).", "HSE06-D3(BJ) single point, with a search for lower electronic states (96 atoms): 18 s on one H200.", "ωB97M-V single point, with a search for lower electronic states (96 atoms): 38 s on one H200.", "rev-vdW-DF2 single points on 3 structures in the DFT code, with a search for lower electronic states (98 atoms): 163 s on 16 vCPUs (Intel Xeon).", "RPBE single points on 3 structures in the DFT code, with a search for lower electronic states (98 atoms): 104 s on 16 vCPUs (AMD EPYC).", "HSE06-D3(BJ) single points on 3 structures in the DFT code, with a search for lower electronic states (98 atoms): 42 s on one H200.", "ωB97M-V single points on 3 structures in the DFT code, with a search for lower electronic states (98 atoms): 99 s on one H200.", "r²SCAN+rVV10 force constants by finite differences in the DFT code, 4 runs (96 to 98 atoms): 335 to 668 s each on 16 vCPUs (AMD EPYC, Intel Xeon).", "r²SCAN+rVV10 force constants by finite differences in the DFT code (2 atoms): 33 s on 8 vCPUs (AMD EPYC)."]}